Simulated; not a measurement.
{"material": "amorphous GeO₂ on monolayer WS₂", "family": "amorphous insulators on monolayer channels", "design": {"channel": "WS2", "host": "Ge", "guest": null, "share": 0.3, "nitrogen": 0}, "what": "band alignment of amorphous GeO₂ and monolayer WS₂, as the mean of 16 stacks", "method": "A stack is periodic, with one perfect trigonal prismatic sheet of 12 formula units between the two faces of a film of the insulator. The film was melted and quenched alone by the learned potential PET-MAD, with every mass set to 25 u, and four hydrogens on each face, which extra anions balance (two H₂O in an oxide). Restraints kept it within 21 Å, the anions apart, and each hydrogen on an anion near its face. That potential, with D3's dispersion, laid the sheet on the film and set the stack's height. Then r²SCAN+rVV10 relaxed its atoms for up to about eight steps at Γ, and r²SCAN at one other k-point lined up the sheet and the film's middle by the potentials at their atoms. The insulator's edges are medians over 6 cells of the glass alone, which PET-MAD quenched and r²SCAN relaxed. They are from PBE0 with 1/ε∞ of exact exchange, in one snapshot of PET-MAD's zero-point and 300 K vibrations. The sheet is cut from the 2H crystal, as r²SCAN+rVV10 relaxes that. Its edges are the free sheet's in HSE06, each moved as spin–orbit coupling moves r²SCAN's. The code is our DFT code, but for the crystal, the spin–orbit shifts and the glass's ε∞, which are VASP's. The optical permittivity is from r²SCAN in VASP.", "check_against_measurements": {"summary": "This method failed its check, against 20 barriers for holes by photoemission on MoS₂ and WS₂ of one or more layers. A change of insulator was 1.31 eV off (root mean square), where 0.5 was allowed and predicting no change gives 1.28. The values were 1.0 eV off, and the worst, one each of TiO₂ and ZnO, 2.5 eV. Three changes of channel on silica were 0.95 eV off, against 0.57. Six conduction edges by internal photoemission were from 0.4 eV too low to 1.4 eV too high. These figures are from before hydrogen was tethered to the anions in the melt. The channel's gap, which the barrier for electrons subtracts, is unchecked, as are the density, the permittivity and the bonds.", "properties": {}}, "caveats": ["The barriers rest on the dipoles of the film's faces, which the potential and the assumed amount of hydrogen set, and the standard errors leave that out. The potential feels no long-range field, and nothing keeps a film unpolarised. So a stack's barriers are for the film's middle, between faces whose own can differ by 2 eV. An insulator that is grown on a sheet may meet it quite differently, and its screening of the sheet's gap isn't included.", "A stack has a gap if r²SCAN gives it over 0.3 eV at its one k-point. The others are averaged in, and the mean is unsound if they are the majority.", "By our own rule, a cell is partly crystallised if its cations' strongest Bragg peak is over half a perfect crystal's. Glassy ones have 0.15 to 0.4 of it, and some lie between.", "The hybrid's gaps of these glasses can miss those of real films by about 2 eV either way. Silica's is 9.9 eV against a measured 8.9 (Afanas'ev and Stesmans, 2000).", "The quick quench leaves defects in some films, such as molecules of water, or silicon with under four anions."], "percent_of_stacks_with_a_gap": 100.0, "channel_gap_ev": 2.09, "values": {"electron_barrier_ev": 0.341, "hole_barrier_ev": 4.214, "insulator_gap_ev": 6.645, "density_g_cm3": 3.559, "optical_permittivity": 2.553}, "standard_errors_of_sampling": {"electron_barrier_ev": 0.168, "hole_barrier_ev": 0.195, "insulator_gap_ev": 0.203, "density_g_cm3": 0.016, "optical_permittivity": 0.013}, "standard_deviation_between_stacks_ev": 0.587, "with_the_glass_edges_from": {"r2scan": {"electron_barrier_ev": -0.728, "hole_barrier_ev": 2.115}, "hse06": {"electron_barrier_ev": -0.366, "hole_barrier_ev": 2.958}, "dielectric_dependent_pbe0_at_rest": {"electron_barrier_ev": 0.522, "hole_barrier_ev": 4.324}}, "partly_crystallised_but_counted_with_the_rest": {"stacks": "0 of 16", "cells_of_the_glass": "0 of 6"}, "estimate_for_four_sheets": {"how": "No such stack was calculated. Four free sheets' edges are placed by the potentials at their outermost sheet's atoms, in the monolayer's line-up. They are from a 6×6 k-mesh, which can widen the gap by about 0.1 eV.", "electron_barrier_ev": 0.376, "hole_barrier_ev": 4.595, "channel_gap_ev": 1.674}, "definitions": "The barrier for holes is the channel's valence edge less the insulator's, and that for electrons is the insulator's conduction edge less the channel's. By our own rule, the glass's valence edge passes over one filled level for every 20 anions, which in oxides usually puts it 0.2 to 0.7 eV under the highest, and with nitrogen can put it further. Its conduction edge passes over up to as many empty levels that are spread over fewer than ten atoms.", "run_times": ["r²SCAN and HSE06 on the channel in our DFT code, 2 runs (3 to 12 atoms): 22 to 28 s each on 16 vCPUs (AMD EPYC, Intel Xeon).", "melt, quench and vibrations of the glass with PET-MAD, 6 runs (114 atoms): 2,234 to 2,953 s each on 4 vCPUs (AMD EPYC).", "r²SCAN relaxation of the glass in our DFT code, 6 runs (114 atoms): 148 to 634 s each on 16 vCPUs (AMD EPYC, Intel Xeon).", "levels of the glass in our DFT code, once with HSE06 and twice with dielectric-dependent PBE0, 6 runs (114 atoms): 408 to 4,064 s each on 16 vCPUs (AMD EPYC, Intel Xeon).", "melt and quench of the film with PET-MAD, 16 runs (138 atoms): 2,166 to 3,931 s each on 4 vCPUs (AMD EPYC).", "relaxation of the sheet on the film with PET-MAD and D3, 16 runs (174 atoms): 243 to 944 s each on 4 vCPUs (AMD EPYC, Intel Xeon).", "r²SCAN+rVV10 relaxation of the stack in our DFT code, 16 runs (174 atoms): 64 to 378 s each on 16 vCPUs (AMD EPYC, Intel Xeon)."]}